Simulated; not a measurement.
{"formula": "SrLaO", "space_group": "C2/m", "property": "a calculation that gave no result", "of": {"calculation": "harmonic phonons", "settings": {"functional": "r2SCAN", "listed": true, "wide": true}}, "method": {"name": "harmonic phonons, for the crystal as relaxed in r²SCAN+rVV10", "program": "dft"}, "notes": ["The remaining notes are on the crystal's structure and ground state.", "Without a U, r²SCAN+rVV10 can turn an insulating oxide or halide with moments into a metal.", "r²SCAN+rVV10 can give a metal moments that are too large, or that the real one lacks, and can choose the wrong order."], "caution": "Some of these results are doubtful; see the notes after them.", "structure": {"cell": {"a": 26.379, "b": 4.157, "c": 8.178, "beta": 92.16}, "sites": [["Sr", "4i", 0.0631, 0, 0.35], ["Sr", "4i", 0.4285, 0, 0.1452], ["La", "4i", 0.2051, 0, 0.1171], ["La", "4i", 0.206, 0, 0.622], ["O", "4i", 0.2515, 0, 0.8754], ["O", "4i", 0.2497, 0, 0.3747]], "relaxed_in": "r²SCAN+rVV10", "starting_structure": "a calculated one from the Alexandria database"}, "ground_state": {"method": "r²SCAN+rVV10", "program": "dft", "energy_above_hull_meV_per_atom": 55, "magnetic_order": "ferrimagnetic", "kind_of_order_is_decided_in_this_method": false}, "notes_on_the_results": {"notes": ["Those differ slightly, which adds to the error of any difference between the runs, and can by itself fail a check.", "It was stopped before it finished.", "The remaining notes are on the crystal's structure and ground state.", "The magnetic order is undecided, since a rougher run with opposed spins, which are slight within the atomic spheres, ended near or below parallel spins and wasn't followed up."]}, "run_times": {"this_calculation": ["r²SCAN+rVV10 single point, 111 runs (spin-polarised): from 2.8 min (12 atoms, 270 k-points) to 58 min (24 atoms, 240 k-points) on 16 vCPUs, summing to 35 h.", "r²SCAN+rVV10 single point, with its SCF unconverged, 49 runs (spin-polarised): from 70 min to 4.9 h (both of those: 24 atoms, 240 k-points) on 16 vCPUs, summing to 138 h.", "r²SCAN+rVV10 single point, unfinished, 6 runs (24 atoms, 240 k-points, spin-polarised): 5.0 h each on 16 vCPUs (Intel Xeon), summing to 30 h.", "r²SCAN+rVV10 single point, 10 runs (24 atoms, 240 k-points, spin-polarised): 58 min to 2.2 h each on 32 vCPUs, summing to 18 h.", "phonopy, phonon spectrum and thermal properties from given force constants (12 atoms): 1 s on 4 vCPUs (AMD EPYC).", "Together these used 3833 vCPU-hours."]}}